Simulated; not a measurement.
{"formula": "Hg3CrO2F6", "space_group": "C2/m", "property": "refractive index and optical absorption", "method": {"name": "r²SCAN+U+rVV10 by independent particles, moved to HSE06's gap, without excitons, local fields, phonons or spin–orbit coupling", "program": "dft", "known_error": "We have no test on magnets, and in our tests on 54 other crystals with direct gaps over 1.2 eV, it missed the refractive index measured below the gap by 3% on average."}, "notes": ["The onsets share the error of HSE06's gap. In our tests on 44 magnetic insulators of 3d metals, HSE06 missed the measured gap, mostly an edge of absorption, by 0.7 eV on average, and was usually too wide.", "The remaining notes are on the crystal's structure and ground state.", "In our tests on five chlorides and bromides, the gap in r²SCAN with a U was up to 1.5 eV too narrow. We have tested no fluoride, whose gap may be several eV too narrow.", "r²SCAN+U+rVV10 can choose the wrong magnetic order, or give one to a crystal that really has none."], "caution": "Some of these results are doubtful; see the notes after them.", "structure": {"cell": {"a": 12.266, "b": 6.784, "c": 4.518, "beta": 107.07}, "sites": [["Hg", "2a", 0, 0, 0], ["Hg", "4e", 0.25, 0.25, 0], ["Cr", "2d", 0, 0.5, 0.5], ["O", "4i", 0.1704, 0, 0.0769], ["F", "4i", 0.4128, 0, 0.0988], ["F", "8j", 0.0929, 0.3042, 0.428]], "relaxed_in": "r²SCAN+U+rVV10 (U = 1 eV on Cr)", "starting_structure": "a calculated one from the Alexandria database"}, "values": {"refractive_index_at_long_wavelengths": 1.86, "electronic_permittivity": 3.47, "refractive_index_at_589_nm": 1.93, "refractive_index_at_589_nm_by_polarisation": {"along c": 1.78, "at 9° from b": 1.97, "nearly perpendicular to the bc plane": 2.03}, "birefringence_at_long_wavelengths": 0.206, "birefringence_at_589_nm": 0.247, "abbe_number": null, "onset_of_direct_absorption_at_1_per_μm_eV": 2.56, "onset_above_band_gap_eV": 0.04, "onset_of_direct_absorption_at_10_per_μm_eV": 3.71, "direct_absorption_at_589_nm_per_μm": 0, "efficiency_of_an_ideal_solar_cell_0.5_μm_thick_by_direct_absorption_percent": 10.5}, "ground_state": {"method": "r²SCAN+U+rVV10", "program": "dft", "energy_above_hull_meV_per_atom": 44, "magnetic_order": "antiferromagnetic", "kind_of_order_is_decided_in_this_method": false}, "notes_on_the_results": {"notes": ["Every transition is moved up by 1.54 eV, which makes the least direct gap 2.53 eV, as in HSE06. That is also its band gap, to within 0.02 eV.", "The transition across r²SCAN+U+rVV10's least direct gap is forbidden or nearly so: its Kane energy 2|p|²/m is under 0.01 eV. No transition at that point up to 3.0 eV higher has a mean Kane energy of 1 eV.", "Some polarisation reaches 1 per μm at 2.54 eV, and at 3.43 eV all of them do, a spread of 0.89 eV. The first polarisation lies at 47° from b and the last at 34° from a, 83° apart.", "Up to 10 eV, the mean ε₂, smoothed by 0.1 eV, has 5 peaks, of which the lowest in energy and the most prominent are 0.41 at 2.8 eV, 0.70 at 3.7 eV, 3.6 at 7.2 eV and 3.0 at 9.1 eV.", "The mean index rises by 0.1231 from 656 to 486 nm, for an Abbe number of 7.5, which doesn't count, since the crystal absorbs at or near those wavelengths.", "Sunlight (AM1.5G) offers 5.9 mA/cm² above the band gap of 2.52 eV, of which a film 500 nm thick on a mirror, with no reflection at its front, absorbs 5.1. With only the radiative loss of a perfect absorber with that gap, a film's efficiency would be 10.5%. That is as uncertain as the absorption near the edge.", "The shift exceeds the gap that it corrects, so the strength of the absorption near the edge is uncertain. Where that absorption is strong, the index is uncertain too, even at long wavelengths. In a magnet one shift for all transitions is crude, and those within an ion's own shell, which colour many such crystals, are missing. Local fields would lower the index and the absorption most for light polarised perpendicular to its layers. In our tests on four layered semiconductors, that index less the one within the layers was 0.2 to 0.6 too high, so a large birefringence may be half the real one, and a small one many times too small or of the wrong sign. If p, d or f levels of Hg form a band edge, spin–orbit coupling mixes them, which can brighten a weak or forbidden transition, though not one that parity forbids, and can shrink the spread between polarisations.", "The remaining notes are on the crystal's structure and ground state.", "The magnetic order is undecided, since the lowest states are too close to rank with confidence.", "The gap depends on the order: in r²SCAN+U+rVV10 and on the same k-points, another state, with a net moment of 2.0 μB per formula unit, has a gap that is 0.23 eV narrower."]}, "run_times": {"this_property": ["HSE06 single point with band energies (24 atoms, 3×3×3 k-mesh, bands at 7 k-points, spin-polarised): 3.2 min on 16 vCPUs (Intel Xeon).", "r²SCAN+U+rVV10 single point with independent-particle optics (24 atoms, 112 k-points, 56-point k-mesh for the optics, 214 bands, k·p interpolation between the k-points, spin-polarised): 2.2 min on 16 vCPUs (Intel Xeon).", "r²SCAN+U+rVV10 single point with independent-particle optics (24 atoms, 112 k-points, 1 k-point for the optics, 42 empty bands, spin-polarised): 95 s on 16 vCPUs (Intel Xeon).", "Together these used 1.9 vCPU-hours."]}}